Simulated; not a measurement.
{"formula": "Y2Ti2O7", "space_group": "Fd-3m", "property": "the elastic constants, and the bulk, shear and Young's moduli", "method": {"name": "small strains, starting from the crystal as relaxed in SCAN", "program": "VASP 6.6.1", "run_in": "SCAN", "as_run": ["VASP strained the relaxed crystal, in SCAN."], "in_general": "The cell is strained slightly along each independent direction, its atoms are relaxed, and the elastic constants are read from the stresses, in the ground state's own method and magnetic order. The moduli are Hill's means for a dense polycrystal at 0 K. They say how a perfect crystal gives at first, and nothing of when it yields or breaks. Our DFT code, VASP or ABINIT gives the forces and stresses, and our own scripts fit the constants to them. Outside our DFT code they also relax the atoms, and they correct VASP's stress for its cutoff."}, "notes": ["VASP strained the relaxed crystal, in SCAN."], "structure": {"origin_choice": 2, "cell": {"a": 10.084}, "sites": [["Y", "16c", 0, 0, 0], ["Ti", "16d", 0.5, 0.5, 0.5], ["O", "8a", 0.125, 0.125, 0.125], ["O", "48f", 0.4205, 0.125, 0.125]], "relaxed_in": "SCAN", "starting_structure": "a measured one from the Crystallography Open Database"}, "values": {"bulk_modulus_in_GPa": 203, "shear_modulus_in_GPa": 112, "Young's_modulus_in_GPa": 284}, "notes_on_the_results": {"notes": ["Elastic constants in GPa (atoms relaxed under strains of about 1%): C₁₁ = 363, C₁₂ = 123, C₄₄ = 107.", "A polycrystal, by Hill's mean: bulk modulus 203 GPa, shear modulus 112 GPa, Young's modulus 284 GPa, Poisson's ratio 0.27."]}, "run_times": {"this_calculation": ["The learned potential PET-OMat, finite-difference Hessian to precondition DFT's relaxation, 2 runs (22 atoms): 9 s each on 4 vCPUs (AMD EPYC).", "VASP, SCAN relaxation in a fixed cell for the elastic constants, 2 runs (22 atoms, 4×4×4 k-mesh, 3 steps): 11 min each on 16 vCPUs (AMD EPYC).", "Together these used 5.8 vCPU-hours."]}}